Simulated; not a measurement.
{"formula": "La2TiZnSb2O2", "space_group": "P-4m2", "property": "relaxed structure and formation energy", "method": {"name": "r²SCAN", "program": "dft", "known_error": "On compounds other than oxides and halides in our tests, it missed measured formation enthalpies by 0.06 eV per atom and volumes by 1.6% on average. Its competing phases and elements may have used any of our builds. Put on one zero, their energies agreed within 0.13 meV per atom in nine of ten, but about one magnetic run in fifty ended in another state."}, "notes": ["A learned potential took the relaxation's first steps, and DFT finished it. No distortion of lower symmetry was looked for, except any that an order of spins or orbitals brings, so the crystal may be unstable against one.", "The values with spin–orbit coupling rest on a further run, with no atom moved and the spins started along c. All the others leave it out.", "The hull is built from a list of measured and predicted phases of these elements, in the same method. Most of those were relaxed by a learned potential and then loosely by DFT, which in a few left the potential's cell as it was.", "In our tests the cohesive energies of 22 transition metals missed by 0.4 eV per atom on average, and a compound carries its elements' errors in proportion.", "The states at the Fermi level are averaged over about 0.1 eV.", "A label such as O1 counts that element's sites, in the structure's order.", "Our list of phases has no other structure of this formula, so none was compared.", "r²SCAN can give a metal moments that are too large, or that the real one lacks, and can choose the wrong order."], "caution": "Some of these results are doubtful; see the notes after them.", "values": {"formation_energy_eV_per_atom": -1.97, "energy_above_hull_meV_per_atom": 95, "cohesive_energy_eV_per_atom": 5.07, "band_gap_eV": 0.0, "states_at_fermi_level_per_eV_per_atom": 0.42, "unenhanced_sommerfeld_coefficient_mJ_per_K2_per_mol_of_atoms": 0.98, "density_g_per_cm3": 6.37, "volume_Å3_per_atom": 21.7, "magnetic_order": "antiferromagnetic", "kind_of_order_is_decided_in_this_method": true, "net_moment_μB_per_formula_unit": 0.0, "formation_energy_with_spin_orbit_eV_per_atom": -1.971, "band_gap_with_spin_orbit_eV": 0.0, "states_at_fermi_level_with_spin_orbit_per_eV_per_atom": 0.42, "dimensions_of_bonding": 3, "is_polar": false, "nearest_neighbours_Å": {"La–O": 2.4, "Ti–Sb": 2.75, "Zn–Sb": 2.75}, "neighbours": {"La": "4 O at 2.40 Å, 4 Sb at 3.57 Å and 4 La at 3.77 Å", "Ti": "4 Sb at 2.75 Å and 4 Zn at 2.98 Å", "Zn": "4 Sb at 2.75 Å and 4 Ti at 2.98 Å", "Sb": "2 Ti at 2.75 Å, 2 Zn at 2.75 Å and 4 La at 3.57 Å", "O1": "4 La at 2.40 Å [OLa₄ tetrahedron, angles 103 to 122°]", "O2": "4 La at 2.40 Å [OLa₄ tetrahedron, angles 103 to 122°]"}, "lowest_mixture_of_other_formulas": [{"formula": "La2Ti2Sb2O3", "space_group": "I4/mmm", "share_of_atoms": 0.562, "formation_energy_eV_per_atom": -2.46, "structure_is_from": "our own calculations"}, {"formula": "LaZnSbO", "space_group": "P4/nmm", "share_of_atoms": 0.25, "formation_energy_eV_per_atom": -1.945, "structure_is_from": "the Materials Project"}, {"formula": "LaSb", "space_group": "Fm-3m", "share_of_atoms": 0.106, "formation_energy_eV_per_atom": -1.534, "structure_is_from": "the Materials Project"}, {"formula": "LaZn13", "space_group": "Fm-3c", "share_of_atoms": 0.065, "formation_energy_eV_per_atom": -0.249, "structure_is_from": "the Materials Project"}, {"formula": "La2ZnSb4", "space_group": "P-4m2", "share_of_atoms": 0.016, "formation_energy_eV_per_atom": -0.941, "structure_is_from": "the Materials Project"}], "energy_above_that_mixture_meV_per_atom": 95}, "structure": {"cell": {"a": 4.209, "c": 9.801}, "sites": [["La", "2g", 0, 0.5, 0.3817], ["Ti", "1a", 0, 0, 0], ["Zn", "1b", 0.5, 0.5, 0], ["Sb", "2g", 0, 0.5, 0.819], ["O", "1c", 0.5, 0.5, 0.5], ["O", "1d", 0, 0, 0.5]], "relaxed_in": "r²SCAN", "before_relaxation": {"source": "a calculated one from the Open Quantum Materials Database", "space_group": "P-4m2", "cell": {"a": 4.19, "c": 9.748}, "sites": [["La", "2g", 0, 0.5, 0.3806], ["Ti", "1a", 0, 0, 0], ["Zn", "1b", 0.5, 0.5, 0], ["Sb", "2g", 0, 0.5, 0.8175], ["O", "1c", 0.5, 0.5, 0.5], ["O", "1d", 0, 0, 0.5]]}}, "notes_on_the_results": {"notes": ["Through its 4 O, La shares edges with 4 La, and corners with 4 La (La–O–La 122°). That count leaves out Ti, Zn and Sb.", "The formation energy is relative to double hcp La, ω-Ti (lower in r²SCAN than its usual form), hcp Zn, rhombohedral Sb and O₂ molecules.", "In its magnetic order, a distortion shifts atoms by up to 0.02 Å, which is averaged out in the structure that is given."]}, "run_times": {"relaxation_and_ground_state": ["The learned potential PET-MAD, first guess at the structure, which DFT may not use (8 atoms): 13 s on 4 vCPUs (AMD EPYC).", "r²SCAN single point, 10 runs: from 8 s (8 atoms, 196 k-points, light settings) to 42 s (8 atoms, 576 k-points, spin-polarised) on 4 vCPUs (AMD EPYC), summing to 3.2 min.", "r²SCAN single point, 6 runs (spin-polarised): from 11 s (16 atoms, 108 k-points, light settings) to 2.0 min (32 atoms, 144 k-points) on 16 vCPUs, summing to 3.9 min.", "r²SCAN relaxation, 3 runs (spin-polarised): from 21 s (8 atoms, 256 k-points, 6 steps) to 2.3 min (32 atoms, 60 k-points, 6 steps) on 16 vCPUs, summing to 3.4 min.", "r²SCAN single point with band energies (16 atoms, 288 k-points, bands at 147 k-points, spin-polarised): 76 s on 16 vCPUs (AMD EPYC).", "r²SCAN single point with density of states (16 atoms, 72 k-points, 576-point k-mesh for the density of states, spin-polarised): 45 s on 16 vCPUs (AMD EPYC).", "r²SCAN+SOC single point with density of states (16 atoms, 72 k-points, 576-point k-mesh for the density of states): 1.8 min on 16 vCPUs (AMD EPYC).", "Together these used 3.2 vCPU-hours."]}}